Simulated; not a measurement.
{"formula": "HfTiZnIn", "space_group": "P4mm", "property": "relaxed structure and formation energy", "method": {"name": "r²SCAN", "program": "dft", "known_error": "On alloys and other crystals with few anions or none in our tests, it missed measured formation enthalpies by 0.05 eV per atom and volumes by 1.5% on average. Its competing phases and elements may have used any of our builds. Put on one zero, their energies agreed within 0.13 meV per atom in nine of ten, but about one magnetic run in fifty ended in another state."}, "notes": ["A learned potential took the relaxation's first steps, and DFT finished it. No distortion of lower symmetry was looked for, except any that an order of spins or orbitals brings, so the crystal may be unstable against one.", "The values with spin–orbit coupling rest on a further run, with no atom moved and the spins started along c. All the others leave it out.", "In our tests the cohesive energies of 22 transition metals missed by 0.4 eV per atom on average, and a compound carries its elements' errors in proportion.", "The states at the Fermi level are averaged over about 0.1 eV.", "Our list of phases has no other structure of this formula, so none was compared.", "r²SCAN can give a metal moments that are too large, or that the real one lacks, and can choose the wrong order."], "caution": "Some of these results are doubtful; see the notes after them.", "values": {"formation_energy_eV_per_atom": -0.231, "energy_above_hull_meV_per_atom": 43, "cohesive_energy_eV_per_atom": 3.96, "band_gap_eV": 0.0, "states_at_fermi_level_per_eV_per_atom": 0.49, "unenhanced_sommerfeld_coefficient_mJ_per_K2_per_mol_of_atoms": 1.17, "density_g_per_cm3": 9.13, "volume_Å3_per_atom": 18.49, "magnetic_order": "ferromagnetic", "kind_of_order_is_decided_in_this_method": false, "net_moment_μB_per_formula_unit": 1.26, "formation_energy_with_spin_orbit_eV_per_atom": -0.233, "band_gap_with_spin_orbit_eV": 0.0, "states_at_fermi_level_with_spin_orbit_per_eV_per_atom": 0.49, "dimensions_of_bonding": 3, "is_polar": true, "nearest_neighbours_Å": {"Ti–Zn": 2.78, "Hf–Zn": 2.86, "In–In": 2.99}, "neighbours": {"Hf": "4 Zn at 2.86 Å, 4 Hf at 2.99 Å and 4 In at 3.16 Å [cuboctahedron]", "Ti": "4 Zn at 2.78 Å, 4 Ti at 2.99 Å and 4 In at 3.04 Å [cuboctahedron]", "Zn": "4 Ti at 2.78 Å, 4 Hf at 2.86 Å and 4 Zn at 2.99 Å [cuboctahedron]", "In": "4 In at 2.99 Å, 4 Ti at 3.04 Å and 4 Hf at 3.16 Å [cuboctahedron]"}, "shortest_distances_of_other_pairs_Å": {"Hf–Ti": 3.74, "Zn–In": 4.0}, "lowest_mixture_of_other_formulas": [{"formula": "Ti2ZnIn", "space_group": "P4/mmm", "share_of_atoms": 0.5, "formation_energy_eV_per_atom": -0.283, "structure_is_from": "Alexandria"}, {"formula": "Hf2Zn2In", "space_group": "Cmmm", "share_of_atoms": 0.312, "formation_energy_eV_per_atom": -0.293, "structure_is_from": "OQMD"}, {"formula": "Hf2In", "space_group": "I4/mmm", "share_of_atoms": 0.188, "formation_energy_eV_per_atom": -0.22, "structure_is_by_analogy": true}], "energy_above_that_mixture_meV_per_atom": 43}, "structure": {"cell": {"a": 2.992, "c": 8.264}, "sites": [["Hf", "1a", 0, 0, 0], ["Ti", "1a", 0, 0, 0.4521], ["Zn", "1b", 0.5, 0.5, 0.233], ["In", "1b", 0.5, 0.5, 0.7166]], "relaxed_in": "r²SCAN", "before_relaxation": {"source": "a calculated one from the Alexandria database", "space_group": "P4mm", "cell": {"a": 2.987, "c": 8.369}, "sites": [["Hf", "1a", 0, 0, 0], ["Ti", "1a", 0, 0, 0.4526], ["Zn", "1b", 0.5, 0.5, 0.2369], ["In", "1b", 0.5, 0.5, 0.7157]]}}, "notes_on_the_results": {"notes": ["The hull is built from a list of measured and predicted phases of these elements, in the same method. Most of those were relaxed by a learned potential and then loosely by DFT, which in a few left the potential's cell as it was. Where a further search of such a phase's structure and magnetic order ended lower and lowers the hull, that result counts.", "The formation energy is relative to hcp Hf, ω-Ti (lower in r²SCAN than its usual form), hcp Zn and tetragonal In.", "The magnetic order is undecided, since the lowest states are too close to rank with confidence."]}, "run_times": {"relaxation_and_ground_state": ["The learned potential PET-MAD, first guess at the structure, which DFT may not use (4 atoms): 10 s on 4 vCPUs (AMD EPYC).", "r²SCAN single point, 12 runs: from 8 s (4 atoms, 588 k-points, light settings) to 48 s (8 atoms, 400 k-points, spin-polarised, light settings) on 4 vCPUs (AMD EPYC), summing to 5.0 min.", "r²SCAN single point, 4 runs (spin-polarised): from 28 s (8 atoms, 1,536 k-points) to 75 s (16 atoms, 768 k-points) on 16 vCPUs (AMD EPYC), summing to 2.9 min.", "r²SCAN relaxation (4 atoms, 486 k-points, spin-polarised, 5 steps): 28 s on 4 vCPUs (AMD EPYC).", "r²SCAN relaxation, 5 runs (spin-polarised): from 15 s (8 atoms, 324 k-points, 3 steps) to 97 s (16 atoms, 768 k-points, 4 steps) on 16 vCPUs (AMD EPYC), summing to 3.9 min.", "r²SCAN single point with band energies (4 atoms, 3,072 k-points, bands at 278 k-points, spin-polarised): 23 s on 16 vCPUs (AMD EPYC).", "r²SCAN single point with density of states (4 atoms, 2,000 k-points, spin-polarised): 49 s on 4 vCPUs (AMD EPYC).", "r²SCAN+SOC single point with density of states (4 atoms, 2,000 k-points): 38 s on 16 vCPUs (AMD EPYC).", "Together these used 2.5 vCPU-hours."]}}